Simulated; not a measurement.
{"material": "amorphous Co₈₂Zr₇B₆Fe₅", "nominal_atomic_percent": {"B": 6.0, "Co": 82.0, "Fe": 5.0, "Zr": 7.0}, "how_its_cells_were_made": "The learned potential PET-OMat-S 1.0 cooled 4 melts of about 100 atoms (starting temperature 2500 to 2900 K) at 68 to 81 K/ps, with its pressure corrected to DFT's, to 45% of their starting temperature, and then to 300 K in a few ps. VASP, in r²SCAN at one k-point, with collinear spin from a ferromagnetic start, then relaxed each glass's atoms and volume at 0 K. So fast a quench leaves more disorder than a real glass has, and the composition may really crystallise or unmix.", "cell": "Number 1 of 4. One cell's values scatter about the glass's.", "atoms_in_the_cell": {"B": 6, "Co": 82, "Fe": 5, "Zr": 7}, "structure": {"method": "A learned potential's quench, relaxed in r²SCAN by VASP.", "cubic_cell_side_angstrom": 10.452, "positions_angstrom": {"B": [[2.72, 9.39, 7.83], [5.38, 5.63, 4.64], [8.04, 8.77, 5.11], [4.78, 0.4, 5.77], [10.32, 9.63, 10.22], [6.39, 2.34, 2.35]], "Co": [[6.92, 8.29, 7.94], [5.34, 7.16, 6.23], [6.07, 3.64, 7.77], [0.48, 7.77, 2.64], [3.71, 2.93, 8.12], [3.36, 6.05, 5.12], [1.7, 1.94, 3.06], [1.72, 6.93, 0.64], [6.21, 3.85, 3.72], [1.45, 1.75, 0.56], [9.07, 4.64, 8.01], [6.05, 1.22, 4.09], [9.97, 7.78, 0.38], [2.18, 3.86, 9.65], [3.87, 8.72, 1.4], [1.51, 0.04, 4.82], [4.62, 7.53, 3.7], [3.5, 0.95, 4.28], [2.45, 9.19, 3.15], [4.28, 2.52, 2.7], [5.71, 2.25, 9.69], [2.93, 7.41, 7.16], [9.43, 7.28, 4.45], [4.88, 9.79, 3.31], [4.99, 6.99, 8.71], [9.66, 2.83, 6.18], [6.63, 0.03, 9.39], [1.16, 10.29, 8.83], [8.92, 9.69, 8.86], [9.8, 1.08, 10.31], [4.42, 5.23, 7.2], [0.21, 6.91, 6.62], [7.47, 9.48, 3.27], [5.64, 3.86, 1.21], [4.22, 5.01, 3.02], [8.38, 5.35, 3.62], [3.15, 0.58, 1.82], [1.14, 9.16, 6.67], [3.57, 9.08, 5.44], [6.97, 2.39, 6.02], [2.6, 6.69, 2.81], [4.14, 6.39, 0.87], [6.95, 5.82, 8.27], [7.32, 10.37, 7.06], [10.1, 0.52, 6.67], [1.64, 7.82, 4.88], [0.07, 3.71, 3.97], [5.46, 1.27, 7.52], [6.37, 6.05, 0.28], [5.43, 8.72, 10.09], [10.08, 5.6, 1.91], [9.83, 3.58, 10.31], [7.99, 6.83, 6.34], [5.84, 0.48, 1.46], [9.18, 8.79, 6.79], [4.75, 4.63, 9.56], [6.91, 7.22, 4.29], [9.98, 9.43, 4.64], [8.04, 9.89, 0.85], [2.99, 0.69, 6.85], [6.14, 8.18, 1.83], [6.85, 4.86, 5.83], [9.36, 5.03, 5.71], [0.77, 5.82, 4.18], [8.15, 0.53, 5.06], [7.3, 4.02, 9.8], [7.97, 3.96, 1.79], [6.07, 9.29, 5.35], [8.37, 7.43, 2.12], [9.98, 2.64, 1.98], [8.12, 1.25, 2.69], [10.11, 1.42, 4.28], [8.29, 3.02, 4.19], [1.68, 9.36, 0.64], [0.91, 7.93, 8.81], [2.42, 4.06, 4.17], [2.81, 5.96, 9.12], [3.74, 2.64, 0.42], [8.69, 5.72, 0.04], [6.28, 5.9, 2.52], [0.43, 5.54, 9.5], [4.78, 9.29, 7.56]], "Fe": [[1.57, 2.28, 5.52], [3.15, 8.23, 9.55], [7.67, 1.92, 0.55], [9.15, 7.06, 8.49], [7.61, 7.92, 10.18]], "Zr": [[10.3, 10.27, 2.22], [1.9, 4.28, 1.64], [8.3, 1.99, 8.32], [1.66, 4.83, 6.76], [4.4, 3.09, 5.53], [3.68, 0.44, 9.6], [0.98, 2.25, 8.29]]}}, "density": {"method": "The volume that VASP's r²SCAN gave after the learned potential's quench.", "known_error": "Against 31 measured amorphous metals it was 3% high on average, and its root-mean-square error in a change was 9%.", "g_per_cm3": 8.46}}